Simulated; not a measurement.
{"formula": "Mn3(AsO4)2", "space_group": "P2_1/c", "property": "magnetic ordering temperature, exchange couplings and magnons", "method": {"name": "r²SCAN+U (U = 1.7 eV on Mn) fit to collinear orders' energies, with a classical Monte Carlo", "program": "The DFT code and UppASD 6.0.2", "known_error": "On oxides and fluorides with a U it was mostly too low, and came within a quarter of the measured ordering temperature for 7 of 9 in our first test but only 1 of 11 in a second, where it gave 0.1 to 2 times the measured one, and it was far too high for a ferromagnetic iodide."}, "notes": ["These values belong to the calculated collinear order, which may well not be the real one, and another order would have others.", "The couplings are from the energies of collinear orders, with the relaxed crystal held. 21 runs were made, in cells of up to 104 atoms. The k-meshes have 12 to 20 points.", "The Curie–Weiss temperature is much rougher than an ordering temperature, and can have the wrong sign where couplings compete.", "A coupling's neighbours are the number of such pairs that an atom of its first site has, on average.", "With the same couplings, quantum spins S would have mean-field and Curie–Weiss temperatures (S + 1)/S times as large as these classical ones.", "With a U the couplings and magnons may still be too strong. Classical spins order too low, which can hide that in the temperature.", "An element's sites are numbered as they come in the structure.", "The remaining notes are on the crystal's structure and ground state.", "A real form can lie above another if it is made at high pressure or temperature. DFT can also misrank two forms, as r²SCAN puts rutile above anatase, and hcp Co above bcc.", "In our tests on oxides of divalent Mn or Ni, the gap in r²SCAN with a U was mostly too narrow, by up to 1.8 eV.", "r²SCAN+U can choose the wrong magnetic order, or give one to a crystal that really has none."], "caution": "Some of these results are doubtful; see the notes after them.", "values": {"curie_temperature_K": null, "mean_field_temperature_K": null, "curie_weiss_temperature_K": -38, "model_keeps_the_order": null, "magnon_bandwidth_meV": null, "mean_spins_with_what_they_induce_μB": {"Mn1": 5.0, "Mn2": 5.0, "Mn3": 5.0}, "chief_couplings": [{"pair": "Mn3–Mn3", "distance_Å": 3.45, "neighbours": 2, "spins": "opposed", "J_meV": -1.55}, {"pair": "Mn2–Mn3", "distance_Å": 3.66, "neighbours": 1, "spins": "half opposed", "J_meV": -3.05}, {"pair": "Mn1–Mn2", "distance_Å": 3.84, "neighbours": 1, "spins": "opposed", "J_meV": -5.16}, {"pair": "Mn1–Mn2", "distance_Å": 4.09, "neighbours": 1, "spins": "opposed", "J_meV": -2.42}, {"pair": "Mn1–Mn2", "distance_Å": 4.09, "neighbours": 1, "spins": "opposed", "J_meV": -1.88}, {"pair": "Mn1–Mn3", "distance_Å": 4.62, "neighbours": 1, "spins": "half opposed", "J_meV": -0.77}]}, "structure": {"cell": {"a": 9.11, "b": 11.818, "c": 6.437, "beta": 98.64}, "sites": [["Mn", "4e", 0.06, 0.1131, 0.1414], ["Mn", "4e", 0.2687, 0.0798, 0.6696], ["Mn", "4e", 0.3666, 0.6977, 0.6268], ["As", "4e", 0.0874, 0.6365, 0.8917], ["As", "4e", 0.3934, 0.0826, 0.1897], ["O", "4e", 0.0715, 0.2103, 0.606], ["O", "4e", 0.0753, 0.5655, 0.6608], ["O", "4e", 0.1204, 0.5606, 0.1161], ["O", "4e", 0.2312, 0.7258, 0.8792], ["O", "4e", 0.2604, 0.0827, 0.9768], ["O", "4e", 0.2866, 0.1183, 0.372], ["O", "4e", 0.4764, 0.5456, 0.7358], ["O", "4e", 0.4791, 0.6828, 0.3353]], "relaxed_in": "r²SCAN+U (U = 1.7 eV on Mn)", "starting_structure": "a measured one from the Crystallography Open Database"}, "ground_state": {"method": "r²SCAN+U", "program": "dft", "energy_above_hull_meV_per_atom": 10, "magnetic_order": "ferrimagnetic", "kind_of_order_is_decided_in_this_method": false}, "notes_on_the_results": {"notes": ["They are fitted to E = −Σ J e·e over pairs of unit vectors, so a positive J favours parallel spins. There are 16 couplings, out to 5.2 Å, which take in those of longer bonds. Of the couplings, 10 are too small to tell from none, and taken as none. The fit misses the energies by 0.44 meV per spin, where those energies span 9.4 meV per spin. With only 8 of the couplings it misses by 0.51, so the others may be standing in for something else, and the results are rough.", "All of one atom's couplings add up to: Mn1 +9.46, Mn2 +9.46, Mn3 +3.10 meV. In such a sum each counts as positive where it favours this order. In the model, parallel spins lie 8.6 meV per spin above this order, with the structure held.", "Cooled in UppASD, the model ends in a spiral or canted state, 0.60 meV per spin below this order. That gain is 14.1% of the cooled state's energy. In that state the Mn2–Mn3 pairs at 3.66 Å that are parallel in this order have a mean cosine of −0.74, and the Mn1–Mn3 pairs at 4.62 Å that are parallel in this order have a mean cosine of −0.88. The gain is under twice what the fit misses its own energies by, so it doesn't show which state is really lower.", "In a classical Monte Carlo (UppASD) the cooled state orders at 14 K, against 39 K in mean field. Since that state isn't the collinear order that was calculated, neither of its temperatures is given as a value.", "The remaining notes are on the crystal's structure and ground state.", "The crystal lies 10 meV per atom above another structure of this formula, a measured one (COD 1560681) in space group P2_1/c too but with its atoms arranged differently.", "The magnetic order is undecided, since the lowest states are too close to rank with confidence.", "The gap depends on the order: in r²SCAN+U and on the same k-points, another state, with a net moment of 5.0 μB per formula unit, has a gap that is 0.12 eV narrower."]}, "run_times": {"this_property": ["r²SCAN+U single point, 21 runs (spin-polarised): from 17 s (52 atoms, 20 k-points) to 1.7 min (104 atoms, 12 k-points) on 16 vCPUs (AMD EPYC), summing to 14 min.", "UppASD, classical Heisenberg Monte Carlo temperature scan with the model's ground state (12 spins and 24 couplings per cell, supercells of some thousands of spins): 53 s on 16 vCPUs (AMD EPYC).", "Together these used 4.0 vCPU-hours."]}}